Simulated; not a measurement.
{"formula": "Ba5ZrN4F2", "space_group": "Amm2", "property": "electric field gradients and quadrupole couplings", "method": {"name": "r²SCAN", "program": "dft", "known_error": "In our tests on 74 crystals, 83 quadrupole couplings of various elements lay typically 10% from the measured ones, and within 25% four times in five, though small ones can be far off."}, "notes": ["The gradients are for atoms at rest. Vzz is the tensor's principal value of largest size. A coupling is the size of eQVzz/h, for the isotope's tabulated quadrupole moment Q (Stone, IAEA, INDC(NDS)-0833, 2021). A site's number counts its element's sites in the structure's order.", "The remaining notes are on the crystal's structure and ground state.", "The gap in r²SCAN is typically 20 to 30% too narrow, by our tests."], "caution": "Some of these results are doubtful; see the notes after them.", "values": {"sites": {"Ba1": {"Vzz_1e21_V_per_m2": -15.5, "asymmetry": 0.02, "isotope": "137Ba", "quadrupole_coupling_size_MHz": 88.4, "highest_NQR_line_MHz": 44.2}, "Ba2": {"Vzz_1e21_V_per_m2": -12.2, "asymmetry": 0.43, "isotope": "137Ba", "quadrupole_coupling_size_MHz": 69.7, "highest_NQR_line_MHz": 35.9}, "Zr": {"Vzz_1e21_V_per_m2": 0.22, "asymmetry": 0.89, "isotope": "91Zr", "quadrupole_coupling_size_MHz": 0.917, "highest_NQR_line_MHz": 0.247}, "N1": {"Vzz_1e21_V_per_m2": 1.45, "asymmetry": 0.68, "Vzz_axis": "along b", "isotope": "14N", "quadrupole_coupling_size_MHz": 0.716, "highest_NQR_line_MHz": 0.659}, "N2": {"Vzz_1e21_V_per_m2": -1.48, "asymmetry": 0.44, "Vzz_axis": "at 25° to its shortest bond (to Zr)", "isotope": "14N", "quadrupole_coupling_size_MHz": 0.73, "highest_NQR_line_MHz": 0.628}, "F": {"Vzz_1e21_V_per_m2": -0.23, "asymmetry": 0.97}}}, "structure": {"cell": {"a": 7.802, "b": 10.595, "c": 6.431}, "sites": [["Ba", "2a", 0, 0, 0], ["Ba", "8f", 0.2785, 0.1802, 0.4903], ["Zr", "2b", 0.5, 0, 0.0132], ["N", "4c", 0.2805, 0, 0.2041], ["N", "4e", 0.5, 0.1608, 0.8215], ["F", "4d", 0, 0.2116, 0.7641]], "relaxed_in": "r²SCAN", "starting_structure": "a calculated one from the Alexandria database"}, "ground_state": {"method": "r²SCAN", "program": "dft", "energy_above_hull_meV_per_atom": 35, "magnetic_order": "none"}, "notes_on_the_results": {"notes": ["By Löwdin's projections, N1's p orbital along the axis of Vzz holds 1.38 electrons, and the two across it 1.40 each on average; N2's p orbital along the axis of Vzz holds 1.41 electrons, and the two across it 1.38 each on average. These counts move charge from anions to cations, so they compare only between sites with like neighbours, and to about 0.03 electron. In our tests an imbalance of under 0.2 electron followed the gradient poorly.", "Where the asymmetry is near 1, Vzz's sign and axis say little."]}, "run_times": {"this_property": ["r²SCAN single point with electric field gradients (12 atoms, 144 k-points): 23 s on 4 vCPUs (AMD EPYC).", "r²SCAN single point (12 atoms, 144 k-points): 29 s on 4 vCPUs (AMD EPYC).", "Together these used 3.5 vCPU-minutes."]}}